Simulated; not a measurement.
{"formula": "YCu4Ag", "space_group": "F-43m", "property": "orbital make-up of the electronic states", "method": {"name": "r²SCAN, with Löwdin's projections of the states", "program": "our DFT code", "known_error": "In our tests on 61 crystals, our DFT code and VASP agreed within 0.05 eV on a centre and 1 point on a share nine times in ten, but another choice of orbitals often changes a share by 10 to 60% of itself, and typically moves a centre by 0.1 eV, or by 0.3 for an early metal's d and 0.7 for a metal's p."}, "notes": ["Our DFT code projects the states on free atoms' orbitals, made orthogonal by Löwdin's method, and our own script averages over energy, so counts and shares are approximate.", "A shell's centre is the mean energy of the middle 80% of its filled states, over all its element's atoms, and its marks are the means around their 10% and 90% points. Its count includes its share of the bonds, so a formally empty shell has one too.", "Energies are from the Fermi level, and states are counted down to −12 eV, or −17 for Y 4d. A shell may have gaps between its marks, so its centre is a mean and needn't be a level. Weight in a distant band can pull a mark far out, and the centre too.", "Densities of states are of both spins, and are converged to about 5%, except beside narrow peaks and in dips. Those at the Fermi level are averaged over about 0.1 eV, so beside a steep edge they take in its tail.", "The d shell of Y is wide enough to take in part of the neighbours' states, so its weight in the filled states and at the Fermi level can be too high."], "caution": "Some of these results are doubtful; see the notes after them.", "values": {"filled_shells": {"Y 4d": {"electrons_per_atom": 2.5, "centre_eV": -2.64, "lower_mark_eV": -5.7, "upper_mark_eV": -0.2}, "Cu 3d": {"electrons_per_atom": 9.7, "centre_eV": -3.07, "lower_mark_eV": -4.3, "upper_mark_eV": -2.1}, "Ag 4d": {"electrons_per_atom": 9.8, "centre_eV": -5.1, "lower_mark_eV": -5.7, "upper_mark_eV": -3.4}}, "states_at_the_fermi_level_per_eV_per_atom": 0.59, "mean_states_per_eV_per_atom_in_ranges_from_the_fermi_level": {"−1.5 to 0 eV": 0.34, "−0.3 to 0 eV": 0.64, "0 to 0.3 eV": 0.39, "0 to 1.5 eV": 0.24}, "shares_at_the_fermi_level_percent": {"Y 4d": 32, "Cu 3d": 22, "Ag 4d": 1, "the rest": 46}, "states_at_the_fermi_level_per_eV_per_atom_of_its_element": {"Y 4d": 1.13, "Cu 3d": 0.19, "Ag 4d": 0.026}}, "structure": {"cell": {"a": 7.089}, "sites": [["Y", "4a", 0, 0, 0], ["Cu", "16e", 0.6238, 0.6238, 0.6238], ["Ag", "4c", 0.25, 0.25, 0.25]], "relaxed_in": "r²SCAN", "starting_structure": "a calculated one from the Open Quantum Materials Database"}, "ground_state": {"method": "r²SCAN", "program": "our DFT code", "energy_above_hull_meV_per_atom": 0, "magnetic_order": "none"}, "notes_on_the_results": {"notes": ["Within 1.5 eV of the Fermi level the density of states, per eV and atom and averaged over about 0.1 eV, is highest (0.66) at −0.20 eV. It stays above half of that from −0.47 to +0.68 eV. Within 1.5 eV of the Fermi level it is lowest (0.030) at +1.25 eV.", "The rest of the states lies in shells that aren't named, such as most elements' outer s, or in no orbital, as between the atoms. At the Fermi level it is so large that the named shells are a poor description. Most metals' empty p shells aren't projected on, so their neighbours' counts and shares take in part of that weight."]}, "run_times": {"this_property": ["Our DFT code, r²SCAN single point with density of states (6 atoms, 9×9×9 k-mesh, 16×16×16 k-mesh for the density of states): 26 s on 4 vCPUs (AMD EPYC)."]}}